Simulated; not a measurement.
{"film": "Rh", "face": "Rh(111)", "precursor": "Rh(C2H4)2Cp", "co_reactants": ["CH3CH2OH"], "abbreviations": {"CpH": "cyclopentadiene, C5H6", "Cp": "cyclopentadienyl, C5H5"}, "about": "A calculated cycle of thermal atomic layer deposition (ALD), in growth on one face of the film itself, so it says nothing of nucleation on another material. Its values are calculated, and use a measurement only where they say so. The precursor and the process may never have been tried, and volatility wasn't calculated. * marks an adsorbed species, (g) a gas and (s) a solid. Formulas show which atoms are joined, and no multiple bonds.", "caveat": "In rev-vdW-DF2's tests of this slab with Cl, CO and an adatom, a finer k-mesh than the energies' moved an energy of adsorption by up to 0.01 eV (0.6%), a wider cell (where the site was the same) by 0.04 eV (2.1%), and more held layers by 0.06 eV (3.0%), where the percentages are of those energies' mean size. The clean slab has no moment in rev-vdW-DF2, but r²SCAN+rVV10 has a magnetic state that is 3 meV an atom lower, which isn't used.", "series": ["Thermal ALD on Rh(111) with CH3CH2OH, in which the metal's precursor changes", "Thermal ALD on Rh(111) from Rh(C2H4)2Cp, in which the co-reactant changes", "Thermal ALD from Rh(C2H4)2Cp and CH3CH2OH, in which the film or its face changes"], "conditions": "Rh(C2H4)2Cp at 10 Pa for 2 s, then CH3CH2OH at 100 Pa for 10 s, each followed by 5 s in vacuum.", "method": {"slab": "The slab was cut from the crystal at rev-vdW-DF2's lattice (a = 3.811 Å), and is 6.6 Å thick, with its lowest 50% of atoms held.", "dft": "Plane-wave PAW DFT in our DFT code. Each adsorbed fragment and each step was calculated alone on a slab about 11 to 14 Å wide. Learned potentials proposed poses and paths, and rev-vdW-DF2 gave the structures and the adsorbates' harmonic vibrations. r²SCAN+rVV10, optB88-vdW and RPBE are single points on those. optB88-vdW is close kin to rev-vdW-DF2, so their agreement shows little. RPBE has no dispersion, and can leave a molecule unbound on those structures, which acts as a false barrier to its landing, so its kinetics means little for bulky precursors.", "network": "The steps were listed by rule: the loss of each ligand, the scissions of small fragments, chosen transfers of H and of ligands, and the ways to volatile products. A step outside that list may be faster. A metal complex or silane that any of our cycles doses is taken only in the pose in which it lands, even where a step makes it on the face. Some have a form that is lower by 0.2 to about 2 eV, so such a step can be far too slow. A larger ligand breaks down only by the one or two routes that a rough search with the learned potential PET-MAD found easiest, and takes H in one order. That choice matters: for one Ru precursor, adding other cycles' carbon fragments cut the growth 7 to 600 times, and the precursor's own deposition thousands of times.", "rates": "Harmonic transition-state theory, on the adsorbates' own modes less a saddle's lowest, with those under 50 cm⁻¹ raised to that, and ideal gases with their full entropy. There's no tunnelling, and equivalent paths count once. Diffusion and a molecule's landing in its adsorbed state are assumed to have no barrier. An atom joins or leaves a solid, with no barrier, as a bare adatom. On a flat face a lone one usually lies well above the solid, so the last ligand may leave more easily at a real step or island. A metal atom can also do so with one of the face's O, as at a kink, and in a further run with one halogen. Either can give etching, which may or may not be real. Where DFT's layers of a compound film's own elements, or of Al or Zn, gather into islands, atoms also pass straight between those and the solids, which can speed etching as well as growth, though a step's values are a lone adatom's. Other atoms first have to leave theirs.", "simulation": "Our own mean-field rate equations, with 15 sites a nm² and nothing fitted to measurements, ran from the clean face for up to 100 cycles. Residues can go on building up for thousands, so even a growth that isn't marked as still changing may later fall, or stop. By-products never return, one with a metal, Si or B but no C or H leaves no faster than its vapour pressure in that functional allows (where it isn't also a reactant, and the calculated solids and 100 Pa of O2 can make it up; RPBE's is often many powers of ten above the others', and can give false etching), and the face keeps its structure. In a cycle, residues stay on top and block the face, and a solid that their chemical potentials favour is only noted. The precursor was also run by itself, on the steps that all its cycles on this face share, and once more with its metal's carbides, nitrides, oxides and phosphides free to grow and one atomic layer of the film within reach. Any carbon of its own can also become graphite, with no barrier, in a third such run, and in no other. In those three its own O, and its N except on a nitride, are crowded as its other fragments are. No other solid has a surface of its own, so the model can miss the growth of an oxide that ends a real window. The cycles ended sooner only where they repeated exactly, or were very slow to integrate. Any others are marked as still changing if their deposit varied by over 5% plus 0.005 atoms a nm² in the last 30, unless they swing. A swing's mean can depend on the time steps. Bare foreign adatoms that are under 1e-20 a site name no solid, unless the face also holds islands of them, or bare carbon chains.", "crowding": "A fragment's binding weakens as in DFT's layers of it, or of one with the same two or more atoms other than H, and steeply beyond the densest, which a small cell can make too sharp for a large ligand. Any other, and NH3, is raised by the layer's spreading pressure times its van der Waals footprint, and if it's volatile by at most its binding. Any attraction in DFT's layers is left out, unless single atoms gather into islands. A gas with a calculated vapour pressure counts as volatile above 1e-4 Pa, a sharp switch that can itself start or stop the growth. Only this cycle's own layers lend their curves, so another cycle on this face may crowd the same fragment differently. A molecule that may lie on top of the layer takes almost no room, so one that evaporates slowly can pile up past a layer. A metal complex's saddle is raised as its reactants are, and any other by the mean of its two sides. There are no hydrogen bonds between unlike species, so NH3 and H2O are hindered too much. In 5678 of our rev-vdW-DF2 calculations of a fragment or a saddle in a layer of another, made after this rule was chosen, the mean rise was 0.52 eV, and 0.80 eV by this rule, whose mean error was 0.50 eV (77% of the rises' mean size). 40% of those layers were of O, CO, Cl or F, and 75% on pure metals. A full layer can jam, since a step's products need their whole size in it, which can give a false lack of growth. Growth can be very sensitive to those sizes: making one residue 7% smaller cut one cycle's a hundredfold, and giving fragments that differ only in H their own sizes, in place of one, moved some onsets by over 200 K, in several functionals alike. The model also assumes that H crowds only H, that bare metal atoms crowd only each other, that a co-reactant's own O, N, halogen, Si, B, Al or Zn species crowd only each other (but for O beside a halide or oxide precursor), and that all the rest crowd each other. In DFT's layers those groups do crowd each other. The assumption stands in for a real layer's defects and for reactions on top of it, so the groups' amounts can add up to more than a real face holds. One further run has a single group. Where a layer was calculated in two cells, and its lone fragment binds more strongly in the wider one than in the narrower, that gain is left out, as is any smaller repulsion."}, "checks_against_measurements": ["This model missed our pass mark against published processes (70% of each outcome right, and temperatures within 50 K, better than guessing their median and 75% in order). So did an earlier version, whose cases guided its changes. It ran at its own doses, on flat faces, and is fitted to no case, but wasn't built blind to any. Growth counted, self-limited or not, at any temperature that the paper tried, unless one foreign solid stayed favoured. The figures are rev-vdW-DF2's. Its new cases are too few for a pass. Of 6 processes that grew the metal, it grew it in 3, but all of those are just old cases with one more dose. In 6 that grew an oxide or a nitride, it grew no metal, but nothing else either. For 7 precursors, its temperatures of decomposition were a mean 219 K from the published ones (42% of the absolute temperature; +162 K with its sign), or 120 K (23%; +40 K) if their carbon can become graphite, against 85 K for guessing their median. Many of the published ones are only upper bounds, and one is disputed. On the old cases, which are no test of the changes, it grew the metal in 19 of the 24 that did (RPBE in 4, and rev-vdW-DF2 in 2 if every adsorbate crowds every other), and wrongly in 3 of the 11 that didn't. It was off by 78 K (16%; +58 K) in 18 lowest reported temperatures of growth, against 47 K for guessing, and by 267 K (50%; +255 K) in 8 of decomposition, or 126 K (24%; +37 K) with graphite, against 86 K. Temperatures outside 50 to 650 °C count as those ends, and without graphite 9 of the 15 precursors didn't decompose below 650 °C. Most of the processes that grew the metal burn the ligands of Ru, Rh or Ir, and none confirms the model's growth from a chloride, or of a silicide or an aluminide.", "Against the tabulated enthalpies of 26 whole reactions of 12 precursors (halides, carbonyls and RuO₄), for each molecule of precursor, the mean absolute error was 1.57 eV (47% of the mean size) in rev-vdW-DF2, 1.59 (47%) in r²SCAN+rVV10, 1.94 (57%) in optB88-vdW and 1.76 (52%) in RPBE. Every one was too far uphill in every method, so the methods' spread doesn't show this error. VASP repeated three of them in all but RPBE, and was a further 0.05 to 0.36 eV uphill (2% to 13% of the error). In rev-vdW-DF2, 93 differences between them of over 0.3 eV (5.1 on average) were 15% off, and 95% had the right sign. So rev-vdW-DF2 missed our pass mark (0.5 eV and 15%). For 3 that burn two precursors' ligands, the mean absolute error was 5.53 eV (8.9% of the mean size) in rev-vdW-DF2, 4.46 (7.1%) in r²SCAN+rVV10, 5.67 (9.1%) in optB88-vdW and 4.88 (7.8%) in RPBE. So rev-vdW-DF2 missed our pass mark (the same).", "Against 15 barriers of small molecules on Ru, Rh, Ir and NiAl, derived from measurements (three are those of functionals that match molecular beams, one of them RPBE), the mean absolute error was 0.41 eV (46% of the mean size) in rev-vdW-DF2, 0.50 (55%) in r²SCAN+rVV10, 0.35 (39%) in optB88-vdW and 0.16 (18%) in RPBE. On average rev-vdW-DF2 put the 7 from the gas 0.56 eV (77%) too low, the 5 splittings on the surface 0.29 eV (31%) too low and the 3 recombinations 0.28 eV (22%) too high. In rev-vdW-DF2, 29 differences between them of over 0.2 eV (0.87 on average) were 58% off, and 86% had the right sign. So rev-vdW-DF2 missed our pass mark (0.2 eV and 25%, with differences under 50% off and 85% right in sign). RPBE met it. Trends between faces are barely tested. No measured case had a halogen, a precursor or a large ligand, or was on Mo or a silicide.", "Against 9 binding energies of H, O and small molecules on Ru, Rh and Ir, derived from measurements, the mean absolute error was 0.33 eV (29% of the mean size) in rev-vdW-DF2, 0.49 (43%) in r²SCAN+rVV10, 0.33 (29%) in optB88-vdW and 0.29 (25%) in RPBE. In rev-vdW-DF2, all of them were too strong. RPBE's error is mostly that of NH₃ and two alkanes, which it binds too weakly or not at all. In rev-vdW-DF2, 7 differences between them of over 0.2 eV (0.61 on average) were 25% off, and 100% had the right sign. So rev-vdW-DF2 missed our pass mark (0.2 eV and 25%, with differences under 50% off and 85% right in sign). Trends between faces are barely tested. No measured case had a halogen, a precursor or a large ligand, or was on Mo or a compound."], "this_network": {"fragments": 77, "steps": {"with a saddle": 107, "with no saddle on their lowest proposed path": 1, "with an estimated top": 3}, "layers": 13}, "how_steps_are_given": "Each functional's list is the reaction energy and the barrier (electronic, in eV), and log10 of the rate constant per second at 200, 300 and 400 °C. All are for the bare face, and count from reactants that lie apart, so crowding changes them. A rate is the constant times each reactant's coverage, and a landing's is for one site at its dose's pressure. The bonds and the prefactor are rev-vdW-DF2's, and the prefactor goes with the electronic barrier at 300 °C. The lists of fastest steps rank only scissions, chosen transfers and desorption, and not additions or most other reverse steps, which may be faster.", "cycle": {"simulation": "rev-vdW-DF2's at 400 °C", "outcome": "no growth of Rh, with solid C favoured", "route": "A closed route for one unit of film, which doesn't run at any useful rate. It's pieced together from the commonest steps in any of that simulation's cycles, with a preference for taking up a co-reactant and for ordinary by-products.", "net": {"reaction": "Rh(C2H4)2Cp(g) + 5/4 CH3CH2OH(g) → Rh(s) + 5/4 CH2CO(g) + 9/2 C2H4(g)", "electronic energy, and free energy at 200, 300 and 400 °C with each gas at 1 bar, in eV": {"rev-vdW-DF2": [2.94, -0.16, -0.73, -1.3], "r²SCAN+rVV10": [3.32, 0.21, -0.36, -0.92], "optB88-vdW": [2.72, -0.38, -0.95, -1.52], "RPBE": [2.08, -1.02, -1.59, -2.16]}, "agreement": "The functionals agree on the sign at 300 °C, where they differ by up to 1.23 eV, or 136% of its mean size.", "by_other_methods": {"about": "Enthalpy at 298 K, partly from measurement. The gases and the solid's free atoms are in each method, in Gaussians, with rev-vdW-DF2's vibrations. The atoms condense by their elements' measured enthalpies of sublimation (CRC Handbook, 2000), and a compound forms from its elements in rev-vdW-DF2. It has no spin–orbit coupling, whose lowering of a heavy atom would put deposition further downhill. No rate or simulation uses it. Against the tabulated enthalpies of 12 reductions of gaseous halides and oxides by H₂, the mean absolute error was 0.46 eV (20% of the mean size) in ωB97M-V, 0.55 (23%) in ωB97M(2) and 0.35 (15%) in CCSD(T). So ωB97M-V missed our pass mark (0.5 eV and 15%). On the 26 reactions by which the slabs' methods were checked, the mean absolute error was 0.72 eV (21% of the mean size) in ωB97M-V, 0.85 (25%) in ωB97M(2) and 0.32 (9.4%) in CCSD(T). On the 3 that burn ligands, the mean absolute error was 1.68 eV (2.7% of the mean size) in ωB97M-V, 1.68 (2.7%) in ωB97M(2) and 0.32 (2.1%) in CCSD(T) (on the 1 that gave a value). No scored case had Rh or Ir.", "enthalpy_at_25_°C_eV": {"CCSD(T)": 2.61, "ωB97M-V": 2.12, "ωB97M(2)": 2.9}}}, "doses": [{"dose": "Rh(C2H4)2Cp", "sum": "Rh(C2H4)2Cp(g) + 5 H* → Rh(s) + 9/2 C2H4(g)", "steps": [{"step": "Rh(C2H4)2Cp(g) → Rh(C2H4)2(Cp)*", "rev-vdW-DF2": [-1.41, 0.0, 3.7, 3.7, 3.7], "r²SCAN+rVV10": [-1.77, 0.0, 3.7, 3.7, 3.7], "optB88-vdW": [-1.38, 0.0, 3.7, 3.7, 3.7], "RPBE": [0.27, 0.27, -3.8, -3.2, -2.7]}, {"step": "Rh(C2H4)2(Cp)* → Rh(C2H4)2* + (Cp)*", "note": "Its top isn't a converged saddle, but is held where a learned potential's was.", "rev-vdW-DF2": [-1.89, 0.54, 8.0, 8.9, 9.6], "r²SCAN+rVV10": [-2.1, 0.61, 7.2, 8.3, 9.0], "optB88-vdW": [-1.87, 0.51, 8.3, 9.2, 9.8], "RPBE": [-1.26, 0.46, 8.8, 9.6, 10.2], "log10_prefactor": 13.7}, {"step": "Rh(C2H4)2* → Rh(C2H4)* + C2H4*", "rev-vdW-DF2": [-0.11, 0.09, 11.3, 11.4, 11.5], "r²SCAN+rVV10": [-0.08, 0.11, 11.2, 11.4, 11.5], "optB88-vdW": [-0.11, 0.11, 11.2, 11.3, 11.4], "RPBE": [-0.23, 0.16, 10.7, 10.9, 11.1], "bonds_at_the_saddle": "Rh–C 2.60 Å", "log10_prefactor": 12.3}, {"step": "(Cp)* → cyclo[CCHCHCHCH]* + H*", "rev-vdW-DF2": [0.69, 1.13, 2.8, 4.7, 6.0], "r²SCAN+rVV10": [0.66, 1.16, 2.6, 4.5, 5.9], "optB88-vdW": [0.74, 1.19, 2.3, 4.2, 5.6], "RPBE": [0.74, 1.19, 2.3, 4.2, 5.6], "bonds_at_the_saddle": "C–H 1.71 Å", "log10_prefactor": 14.7}, {"step": "cyclo[CCHCHCHCH]* → CHCHCHCHC*", "rev-vdW-DF2": [-0.57, 0.85, 4.3, 5.8, 6.9], "r²SCAN+rVV10": [-0.67, 0.87, 4.1, 5.6, 6.7], "optB88-vdW": [-0.51, 0.9, 3.8, 5.4, 6.5], "RPBE": [-0.5, 0.89, 3.9, 5.4, 6.6], "bonds_at_the_saddle": "C–C 1.98 Å", "log10_prefactor": 13.3}, {"step": "CHCHCHCHC* → CCHCHCHC* + H*", "rev-vdW-DF2": [-0.23, 0.39, 10.6, 11.1, 11.6], "r²SCAN+rVV10": [-0.3, 0.35, 11.0, 11.5, 11.9], "optB88-vdW": [-0.21, 0.42, 10.2, 10.8, 11.3], "RPBE": [-0.27, 0.37, 10.8, 11.3, 11.7], "bonds_at_the_saddle": "C–H 1.50 Å", "log10_prefactor": 14.5}, {"step": "CCHCHCHC* → CHCHCHC* + C*", "rev-vdW-DF2": [0.58, 1.68, -4.7, -1.6, 0.5], "r²SCAN+rVV10": [0.44, 1.68, -4.7, -1.7, 0.5], "optB88-vdW": [0.71, 1.69, -4.8, -1.8, 0.4], "RPBE": [0.76, 1.72, -5.2, -2.0, 0.2], "bonds_at_the_saddle": "C–C 2.31 Å", "log10_prefactor": 13.1}, {"step": "CHCHCHC* → CCHCHC* + H*", "rev-vdW-DF2": [-0.25, 0.33, 10.8, 11.2, 11.5], "r²SCAN+rVV10": [-0.31, 0.3, 11.0, 11.4, 11.7], "optB88-vdW": [-0.21, 0.38, 10.2, 10.7, 11.1], "RPBE": [-0.23, 0.36, 10.4, 10.9, 11.3], "bonds_at_the_saddle": "C–H 1.57 Å", "log10_prefactor": 14.1}, {"step": "CCHCHC* → CHCHC* + C*", "rev-vdW-DF2": [0.54, 1.53, -2.7, 0.0, 2.0], "r²SCAN+rVV10": [0.39, 1.54, -2.8, 0.0, 1.9], "optB88-vdW": [0.56, 1.56, -3.1, -0.3, 1.7], "RPBE": [0.59, 1.58, -3.3, -0.4, 1.6], "bonds_at_the_saddle": "C–C 2.08 Å", "log10_prefactor": 13.5}, {"step": "Rh(C2H4)* → Rh* + C2H4*", "rev-vdW-DF2": [0.35, 0.52, 6.8, 7.7, 8.4], "r²SCAN+rVV10": [0.32, 0.46, 7.4, 8.2, 8.8], "optB88-vdW": [0.35, 0.52, 6.7, 7.7, 8.3], "RPBE": [0.61, 0.83, 3.4, 4.9, 6.0], "bonds_at_the_saddle": "Rh–C 2.78 Å", "log10_prefactor": 12.3}, {"step": "CHCHC* → CHC* + CH*", "rev-vdW-DF2": [-0.07, 1.14, 2.0, 4.1, 5.5], "r²SCAN+rVV10": [-0.16, 1.19, 1.5, 3.6, 5.1], "optB88-vdW": [0.0, 1.17, 1.7, 3.8, 5.2], "RPBE": [-0.01, 1.18, 1.6, 3.7, 5.2], "bonds_at_the_saddle": "C–C 2.00 Å", "log10_prefactor": 14.1}, {"step": "CHC* + H* → CH2C*", "rev-vdW-DF2": [-0.33, 0.87, 4.1, 5.7, 6.8], "r²SCAN+rVV10": [-0.25, 0.92, 3.5, 5.2, 6.4], "optB88-vdW": [-0.46, 0.87, 4.0, 5.7, 6.8], "RPBE": [-0.49, 0.85, 4.3, 5.9, 7.0], "bonds_at_the_saddle": "C–H 1.48 Å", "log10_prefactor": 13.3}, {"step": "CH2C* + H* → CH2CH*", "rev-vdW-DF2": [0.48, 0.61, 6.5, 7.7, 8.5], "r²SCAN+rVV10": [0.53, 0.65, 6.1, 7.3, 8.2], "optB88-vdW": [0.44, 0.61, 6.5, 7.7, 8.5], "RPBE": [0.45, 0.6, 6.6, 7.8, 8.6], "bonds_at_the_saddle": "C–H 1.48 Å", "log10_prefactor": 13.1}, {"step": "C* + H* → CH*", "times": "2", "rev-vdW-DF2": [-0.28, 0.74, 5.5, 6.9, 7.8], "r²SCAN+rVV10": [-0.17, 0.82, 4.7, 6.2, 7.3], "optB88-vdW": [-0.35, 0.74, 5.5, 6.9, 7.9], "RPBE": [-0.37, 0.73, 5.6, 7.0, 8.0], "bonds_at_the_saddle": "C–H 1.61 Å", "log10_prefactor": 13.4}, {"step": "2 CH* → C2H2*", "times": "3/2", "rev-vdW-DF2": [0.46, 1.14, 0.6, 2.8, 4.3], "r²SCAN+rVV10": [0.57, 1.21, -0.1, 2.1, 3.7], "optB88-vdW": [0.4, 1.13, 0.7, 2.9, 4.4], "RPBE": [0.4, 1.13, 0.8, 2.9, 4.4], "bonds_at_the_saddle": "C–C 2.31 Å", "log10_prefactor": 12.8}, {"step": "C2H2* + H* → CH2CH*", "times": "3/2", "rev-vdW-DF2": [0.42, 0.63, 6.1, 7.3, 8.2], "r²SCAN+rVV10": [0.46, 0.67, 5.7, 7.0, 7.9], "optB88-vdW": [0.37, 0.64, 6.0, 7.3, 8.1], "RPBE": [0.35, 0.62, 6.2, 7.4, 8.3], "bonds_at_the_saddle": "C–H 1.50 Å", "log10_prefactor": 12.9}, {"step": "CH2CH* + H* → C2H4*", "times": "5/2", "rev-vdW-DF2": [0.07, 0.52, 7.1, 8.2, 8.9], "r²SCAN+rVV10": [0.17, 0.62, 6.1, 7.3, 8.2], "optB88-vdW": [-0.08, 0.48, 7.6, 8.6, 9.3], "RPBE": [-0.13, 0.49, 7.5, 8.5, 9.2], "bonds_at_the_saddle": "C–H 1.61 Å", "log10_prefactor": 12.8}, {"step": "C2H4* → C2H4(g)", "times": "9/2", "rev-vdW-DF2": [1.26, 1.26, 3.3, 5.4, 6.9], "r²SCAN+rVV10": [1.49, 1.49, 0.7, 3.3, 5.1], "optB88-vdW": [1.23, 1.23, 3.6, 5.7, 7.2], "RPBE": [0.51, 0.51, 11.2, 12.0, 12.5], "log10_prefactor": 16.5}, {"step": "Rh* → Rh(s)", "reaction_energy_eV": {"rev-vdW-DF2": -1.55, "r²SCAN+rVV10": -1.62, "optB88-vdW": -1.47, "RPBE": -1.36}}]}, {"dose": "CH3CH2OH", "sum": "5/4 CH3CH2OH(g) → 5/4 CH2CO(g) + 5 H*", "steps": [{"step": "CH3CH2OH(g) → CH3CH2OH*", "times": "5/4", "rev-vdW-DF2": [-0.75, 0.0, 5.1, 5.0, 5.0], "r²SCAN+rVV10": [-0.95, 0.0, 5.1, 5.0, 5.0], "optB88-vdW": [-0.81, 0.0, 5.1, 5.0, 5.0], "RPBE": [0.05, 0.05, 0.6, 0.9, 1.2]}, {"step": "CH3CH2OH* → CH3CHOH* + H*", "times": "5/4", "rev-vdW-DF2": [-0.14, 0.68, 7.4, 8.4, 9.1], "r²SCAN+rVV10": [-0.23, 0.71, 7.0, 8.1, 8.8], "optB88-vdW": [-0.05, 0.77, 6.4, 7.6, 8.4], "RPBE": [0.11, 0.73, 6.8, 7.9, 8.7], "bonds_at_the_saddle": "C–H 1.54 Å", "log10_prefactor": 14.3}, {"step": "CH3CHOH* → CH3COH* + H*", "times": "5/4", "rev-vdW-DF2": [-0.32, 0.36, 10.2, 10.6, 11.0], "r²SCAN+rVV10": [-0.33, 0.31, 10.7, 11.1, 11.3], "optB88-vdW": [-0.25, 0.47, 9.0, 9.7, 10.2], "RPBE": [-0.41, 0.5, 8.7, 9.5, 10.0], "bonds_at_the_saddle": "C–H 1.49 Å", "log10_prefactor": 13.9}, {"step": "CH3COH* → CH3CO* + H*", "times": "5/4", "rev-vdW-DF2": [-0.59, 0.46, 10.0, 10.5, 10.9], "r²SCAN+rVV10": [-0.71, 0.5, 9.6, 10.2, 10.7], "optB88-vdW": [-0.57, 0.49, 9.7, 10.3, 10.7], "RPBE": [-0.47, 0.53, 9.3, 9.9, 10.5], "bonds_at_the_saddle": "O–H 1.40 Å", "log10_prefactor": 14.6}, {"step": "CH3CO* → CH2CO* + H*", "times": "5/4", "rev-vdW-DF2": [0.13, 0.73, 5.7, 6.8, 7.6], "r²SCAN+rVV10": [0.04, 0.68, 6.3, 7.3, 8.0], "optB88-vdW": [0.26, 0.86, 4.3, 5.6, 6.6], "RPBE": [0.43, 1.0, 2.9, 4.5, 5.6], "bonds_at_the_saddle": "C–H 1.52 Å", "log10_prefactor": 13.2}, {"step": "CH2CO* → CH2CO(g)", "times": "5/4", "rev-vdW-DF2": [1.78, 1.78, -0.5, 2.7, 4.9], "r²SCAN+rVV10": [2.08, 2.08, -3.7, 0.0, 2.6], "optB88-vdW": [1.71, 1.71, 0.2, 3.3, 5.4], "RPBE": [0.81, 0.81, 9.8, 11.2, 12.1], "log10_prefactor": 18.3}]}]}, "competing_reactions": {"fastest_steps_of_each_reactant_and_ligand": {"Rh(C2H4)2(Cp)*": [{"step": "Rh(C2H4)2(Cp)* → Rh(C2H4)2* + (Cp)*", "values": "as above"}, {"step": "Rh(C2H4)2(Cp)* → Rh(cyclo[CCHCHCHCH])(C2H4)2* + H*", "rev-vdW-DF2": [-1.73, 0.59, 7.9, 8.8, 9.4], "r²SCAN+rVV10": [-1.95, 0.61, 7.6, 8.6, 9.3], "optB88-vdW": [-1.64, 0.6, 7.7, 8.7, 9.3], "RPBE": [-0.91, 0.58, 8.0, 8.9, 9.5], "bonds_at_the_saddle": "C–H 1.56 Å", "log10_prefactor": 13.9}, {"step": "Rh(C2H4)2(Cp)* + H* → Rh(C2H4)2* + CpH*", "note": "Its top isn't a converged saddle, but is held where a learned potential's was.", "rev-vdW-DF2": [-1.26, 0.9, 3.9, 5.5, 6.7], "r²SCAN+rVV10": [-1.38, 1.0, 2.8, 4.6, 5.9], "optB88-vdW": [-1.32, 0.87, 4.2, 5.8, 6.9], "RPBE": [-0.73, 0.64, 6.6, 7.8, 8.6], "log10_prefactor": 13.5}, {"step": "Rh(C2H4)2(Cp)* → Rh(C2H4)2Cp(g)", "rev-vdW-DF2": [1.41, 1.41, 2.7, 5.2, 6.9], "r²SCAN+rVV10": [1.77, 1.77, -1.2, 2.0, 4.2], "optB88-vdW": [1.38, 1.38, 3.0, 5.5, 7.2], "RPBE": [-0.27, 0.0, 13.0, 13.1, 13.1], "log10_prefactor": 17.6}], "CH3CH2OH*": [{"step": "CH3CH2OH* → CH3CH2OH(g)", "rev-vdW-DF2": [0.75, 0.75, 8.9, 10.1, 11.0], "r²SCAN+rVV10": [0.95, 0.95, 6.8, 8.4, 9.5], "optB88-vdW": [0.81, 0.81, 8.3, 9.6, 10.5], "RPBE": [-0.05, 0.0, 13.0, 13.1, 13.1], "log10_prefactor": 16.8}, {"step": "CH3CH2OH* → CH3CHOH* + H*", "values": "as above"}, {"step": "CH3CH2OH* → CH3CH2O* + H*", "rev-vdW-DF2": [-0.24, 0.8, 6.5, 7.6, 8.4], "r²SCAN+rVV10": [-0.34, 0.84, 6.0, 7.2, 8.0], "optB88-vdW": [-0.19, 0.85, 6.0, 7.2, 8.0], "RPBE": [-0.02, 0.95, 4.9, 6.2, 7.2], "bonds_at_the_saddle": "O–H 1.54 Å", "log10_prefactor": 14.6}], "C2H4*": [{"step": "C2H4* → CH2CH* + H*", "rev-vdW-DF2": [-0.07, 0.45, 9.0, 9.5, 9.9], "r²SCAN+rVV10": [-0.17, 0.44, 9.0, 9.6, 10.0], "optB88-vdW": [0.08, 0.56, 7.8, 8.6, 9.1], "RPBE": [0.13, 0.62, 7.2, 8.1, 8.7], "bonds_at_the_saddle": "C–H 1.61 Å", "log10_prefactor": 13.5}, {"step": "C2H4* → C2H4(g)", "values": "as above"}, {"step": "C2H4* → 2 CH2*", "rev-vdW-DF2": [0.23, 1.23, 0.4, 2.6, 4.1], "r²SCAN+rVV10": [0.11, 1.25, 0.2, 2.4, 3.9], "optB88-vdW": [0.42, 1.32, -0.6, 1.7, 3.4], "RPBE": [0.47, 1.39, -1.3, 1.1, 2.8], "bonds_at_the_saddle": "C–C 1.97 Å", "log10_prefactor": 13.4}], "(Cp)*": [{"step": "(Cp)* → cyclo[CCHCHCHCH]* + H*", "values": "as above"}, {"step": "(Cp)* → CHCHCHCHCH*", "rev-vdW-DF2": [0.36, 1.14, 1.6, 3.6, 5.0], "r²SCAN+rVV10": [0.31, 1.17, 1.3, 3.3, 4.8], "optB88-vdW": [0.44, 1.2, 0.9, 3.0, 4.5], "RPBE": [0.47, 1.23, 0.6, 2.8, 4.3], "bonds_at_the_saddle": "C–C 1.99 Å", "log10_prefactor": 13.6}]}, "the_precursor_alone": {"about": "One dose and purge of the precursor on the clean face at 400 °C, in rev-vdW-DF2's simulation.", "gases_given_off_less_taken_up_per_nm2": {"H2(g)": 6.1, "C2H4(g)": 2.4, "Rh(C2H4)2Cp(g)": -2.3}, "left_on_each_nm2": {"CCHCHC*": 3.1, "CCHCHCHC*": 0.63, "C*": 0.25}, "one_of_its_routes": "Rh(C2H4)2Cp(g) → Rh(s) + CCHCHCHC* + 2 C2H4(g) + H2(g)", "steps": [{"step": "Rh(C2H4)2Cp(g) → Rh(C2H4)2(Cp)*", "values": "as above"}, {"step": "Rh(C2H4)2(Cp)* → Rh(cyclo[CCHCHCHCH])(C2H4)2* + H*", "values": "as above"}, {"step": "Rh(cyclo[CCHCHCHCH])(C2H4)2* → Rh(C2H4)2* + cyclo[CCHCHCHCH]*", "rev-vdW-DF2": [0.53, 0.53, 7.2, 8.2, 8.9], "r²SCAN+rVV10": [0.51, 0.61, 6.2, 7.4, 8.2], "optB88-vdW": [0.51, 0.51, 7.9, 8.8, 9.4], "RPBE": [0.4, 0.4, 8.7, 9.5, 10.0], "bonds_at_the_saddle": "Rh–C 2.85 Å", "log10_prefactor": 12.9}, {"step": "Rh(C2H4)2* → Rh(C2H4)* + C2H4*", "values": "as above"}, {"step": "cyclo[CCHCHCHCH]* → CHCHCHCHC*", "values": "as above"}, {"step": "CHCHCHCHC* → CCHCHCHC* + H*", "values": "as above"}, {"step": "Rh(C2H4)* → Rh* + C2H4*", "values": "as above"}, {"step": "C2H4* → C2H4(g)", "times": "2", "values": "as above"}, {"step": "2 H* → H2*, with no saddle by assumption", "note": "Many starts of H2* fell apart as they relaxed on the learned potential PET-MAD, so the simulation lets it split and rejoin with no saddle, beside any path that has one. DFT didn't test that.", "reaction_energy_eV": {"rev-vdW-DF2": 0.57, "r²SCAN+rVV10": 0.62, "optB88-vdW": 0.53, "RPBE": 0.53}}, {"step": "H2* → H2(g)", "rev-vdW-DF2": [0.47, 0.47, 9.4, 10.2, 10.7], "r²SCAN+rVV10": [0.65, 0.65, 7.4, 8.6, 9.3], "optB88-vdW": [0.39, 0.39, 10.3, 10.9, 11.3], "RPBE": [0.22, 0.22, 12.0, 12.3, 12.6], "log10_prefactor": 14.3}, {"step": "Rh* → Rh(s)", "values": "as above"}]}, "by_thermodynamics": {"about": "Each reactant's most favourable overall reaction by itself or with the film, whatever its rate, among the calculated solids and this network's gases, by rev-vdW-DF2's free energy at 300 °C.", "Rh(C2H4)2Cp": {"reaction": "Rh(C2H4)2Cp(g) → Rh(s) + 23/4 C(s) + 13/4 CH4(g)", "electronic energy, and free energy at 200, 300 and 400 °C with each gas at 1 bar, in eV": {"rev-vdW-DF2": [-4.73, -6.01, -6.25, -6.48], "r²SCAN+rVV10": [-4.85, -6.12, -6.36, -6.59], "optB88-vdW": [-4.82, -6.1, -6.34, -6.57], "RPBE": [-3.99, -5.27, -5.51, -5.74]}, "agreement": "The functionals agree on the sign at 300 °C, where they differ by up to 0.85 eV, or 14% of its mean size."}, "CH3CH2OH": {"reaction": "CH3CH2OH(g) → 1/2 CO2(g) + 3/2 CH4(g)", "electronic energy, and free energy at 200, 300 and 400 °C with each gas at 1 bar, in eV": {"rev-vdW-DF2": [-0.68, -1.36, -1.48, -1.6], "r²SCAN+rVV10": [-0.68, -1.36, -1.48, -1.6], "optB88-vdW": [-0.71, -1.4, -1.52, -1.63], "RPBE": [-0.92, -1.61, -1.72, -1.84]}, "agreement": "The functionals agree on the sign at 300 °C, where they differ by up to 0.24 eV, or 15% of its mean size."}}, "decomposition_in_the_gas": {"method": "Single points in Gaussian bases in our DFT code, on PBE0-D3(BJ) structures, for the single steps that a search with the learned potential OrbMol-v2 found likeliest. Saddles have transition-state theory's rates, and bonds that break without one a ceiling, from rejoining at every collision. The rates are for 10 Pa of the vapour in 100 Pa of N2, and are forward ones alone, so less is lost where the products rejoin. Surfaces, chains and routes of several steps aren't counted, and can be far faster. Against 5 measured rates of silanes' and aluminium alkyls' eliminations at high pressure, the rates were off by a mean factor of 18.1 in ωB97M-V, 19.8 in PBE0-D3(BJ) and 86.0 in r²SCAN-D4. As free-energy barriers, in ωB97M-V, 8 differences between them of over 0.2 eV (0.68 on average) were 29% off, and 100% had the right sign. So ωB97M-V missed our pass mark (tenfold, with differences under 50% off and 85% right in sign). No transition metal's rate was checked, nor the slowing at low pressure. These rates aren't in the simulation.", "Rh(C2H4)2Cp": {"fastest_at_400_°C": "Rh(C2H4)2Cp → Rh(C2H4)Cp + C2H4", "log10 of a ceiling on the calculated channels' forward rate per second at 200, 300 and 400 °C": {"ωB97M-V": [0.8, 3.8, 5.6], "PBE0-D3(BJ)": [-0.7, 2.6, 4.8], "r²SCAN-D4": [-1.7, 1.7, 4.1], "ωB97M(2)": [-1.8, 1.7, 4.1], "CCSD(T)": [-0.9, 2.4, 4.7]}}, "CH3CH2OH": {"fastest_at_400_°C": "CH3CH2OH → C2H4 + H2O", "log10 of the calculated channels' forward rate per second at 200, 300 and 400 °C": {"ωB97M-V": [-16.4, -11.2, -7.5], "PBE0-D3(BJ)": [-16.1, -10.9, -7.2], "r²SCAN-D4": [-14.7, -9.7, -6.2], "ωB97M(2)": [-16.9, -11.6, -7.8], "CCSD(T)": [-17.1, -11.8, -7.9]}}}}, "simulated_growth": {"about": "Simulated every 25 °C. Growth is the metal's atoms a nm² in the last cycle, and counts from 0.15. It's unlimited, as in chemical vapour deposition, if it's over 30 or if a dose of the precursor by itself still deposits over a quarter as much after 200 to 1,900 s of it, on the shared steps, which lack any traps or routes that this cycle's add. That deposit may then still be changing, by tenfold or more. What one reactant deposits otherwise is named at about that share, and etching is a net loss of the metal. Such rates assume an endless supply of gas. Self-limited growth needn't be saturated, since the cycle may clear the residues that stop a reactant by itself. A window is where growth is self-limited, the metal's share of the deposit is within 9 at.% of the film's, the precursor doesn't go on depositing with its residues, and no foreign solid is named. One is named only if it's favoured at the end of every dose (in unlimited growth, of the precursor's), among the elements and the incomplete set of compounds, nearly all binary, that were calculated. The face also has to hold over one atom a nm² of each of its foreign elements, even if only in whole ligands, so a solid may be favoured within a window too. Of several, the one that gains most for each of its atoms is named, though another may be more stable. All four functionals put every checked deposition from a halide, a carbonyl or RuO4 too far uphill, by about half of its enthalpy's mean size, so a lack of growth, or etching, may be false even where they agree.", "doubt": "The precursor's carbon has no sink in the model's main runs, so any that stays shuts the face, and limits the growth by assumption. A lack of deposition by the precursor alone, or a window's upper end, is therefore no sign that it's stable. In the other limit, if its carbon can also become graphite with no barrier, which may be too easy, the precursor alone first goes on depositing at 350 °C in rev-vdW-DF2. Only bare C atoms and chains become graphite, so any other fragments can jam the face, and delay that by over 100 K.", "rev-vdW-DF2": {"outcomes": {"50 to 650 °C": "no growth of Rh, with solid C favoured"}, "°C": [100, 150, 200, 250, 300, 350, 400], "Rh in a cycle": [0, 0, 0, 0, 0, 0, 0], "Rh from the precursor alone, with no sink for its carbon": [0.012, 0, 0, 0, 0, 0.0053, 0], "Rh from the precursor alone, if its residues can form solids, and its carbon graphite, with no barrier": [0.028, 0, 0, 0, 0, 0.2, 3.4], "C left in broken ligands by its first dose": [7.7, 14, 15, 16, 16, 16, 16], "at_400_°C_where_the_cycles_give_no_growth": {"left_on_each_nm2": {"CCHCHC*": 4.4}, "most_limiting_step": "C2H2* → C2H2(g), in the dose and purge of CH3CH2OH. Its barrier on the bare face is 2.86 eV. Made ten times faster both ways, it raises the growth a few cycles later from 1.6e-05 to 3.1e-05, the most of 22 tried that pile up no residue. Over the last 20 of 200 more cycles the mean growth is 0.00015 with that haste, and 1.6e-05 without."}}, "r²SCAN+rVV10": {"outcomes": {"50 to 650 °C": "no growth of Rh, with solid C favoured"}, "°C": [100, 150, 200, 250, 300, 350, 400], "Rh in a cycle": [0, 0, 0, 0, 0, 0, 0], "Rh from the precursor alone, with no sink for its carbon": [0, 0.01, 0, 0, 0, 0, 0], "Rh from the precursor alone, if its residues can form solids, and its carbon graphite, with no barrier": [0, 0.0099, 0.0068, 0, 0, 0.01, 3.1], "still_changing_in_the_last_cycle": "200 °C", "C left in broken ligands by its first dose": [8.4, 13, 15, 16, 16, 16, 16], "at_400_°C_where_the_cycles_give_no_growth": {"left_on_each_nm2": {"CCHCHC*": 4.4}}}, "optB88-vdW": {"outcomes": {"50 to 600 °C": "no growth of Rh, with solid C favoured", "625 to 650 °C": "self-limited growth, with solid C favoured"}, "°C": [100, 150, 200, 250, 300, 350, 400], "Rh in a cycle": [0, 0, 0, 0, 0, 0, 0], "Rh from the precursor alone, with no sink for its carbon": [0, 0, 0, 0, 0, 0.0054, 0], "Rh from the precursor alone, if its residues can form solids, and its carbon graphite, with no barrier": [0.0055, 0, 0, 0, 0, 0.11, 3.2], "C left in broken ligands by its first dose": [5.1, 13, 15, 16, 16, 16, 16], "at_400_°C_where_the_cycles_give_no_growth": {"left_on_each_nm2": {"CCHCHC*": 4.4}, "most_limiting_step": "C2H2* → C2H2(g), in the dose and purge of CH3CH2OH. Its barrier on the bare face is 2.71 eV. Made ten times faster both ways, it raises the growth a few cycles later from 0.00016 to 0.00059, the most of 23 tried that pile up no residue. Over the last 20 of 200 more cycles the mean growth is 0.00087 with that haste, and 0.00016 without."}}, "RPBE": {"outcomes": {"50 to 375 °C": "no growth of Rh", "400 to 650 °C": "no growth of Rh, with solid C favoured"}, "°C": [100, 150, 200, 250, 300, 350, 400], "Rh in a cycle": [0, 0, 0, 0, 0, 0, 0], "Rh from the precursor alone, with no sink for its carbon": [0, 0, 0, 0, 0, 0, 0], "Rh from the precursor alone, if its residues can form solids, and its carbon graphite, with no barrier": [0, 0, 0, 0, 0, 0, 0], "C left in broken ligands by its first dose": [0, 0, 0, 0, 0, 0, 0], "at_400_°C_where_the_cycles_give_no_growth": {"left_on_each_nm2": {"C*": 1.1}, "most_limiting_step": "The face is still slowly filling with C, of which the doses remove less than they bring."}}, "rev-vdW-DF2, if every adsorbate crowds every other": {"50 to 650 °C": "no growth of Rh, with solid C favoured"}}, "one_simulated_cycle": {"about": "Cycle 100 of rev-vdW-DF2's simulation at 400 °C, on each nm². Only the largest amounts are given.", "doses": [{"dose": "Rh(C2H4)2Cp", "gases_given_off_less_taken_up": {}, "left_after_its_purge": {"CCHCHC*": 4.4}}, {"dose": "CH3CH2OH", "gases_given_off_less_taken_up": {"H2(g)": 0.011, "CH3CH2OH(g)": -0.0077}, "left_after_its_purge": {"CCHCHC*": 4.4}}]}, "simulated_window_up_to_400_°C": {"rev-vdW-DF2": "none", "r²SCAN+rVV10": "none", "optB88-vdW": "none", "RPBE": "none", "agreement": "No functional has one.", "rev-vdW-DF2, if every adsorbate crowds every other": "none"}}